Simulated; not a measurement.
{"formula": "Cs2PdSe8", "space_group": "I4_1/acd", "property": "orbital make-up of the electronic states", "method": {"name": "r²SCAN+rVV10, with Löwdin's projections of the states", "program": "our DFT code", "known_error": "In our tests on 61 crystals, our DFT code and VASP agreed within 0.05 eV on a centre and 1 point on a share nine times in ten, but another choice of orbitals often changes a share by 10 to 60% of itself, and typically moves a centre by 0.1 eV, or by 0.3 for an early metal's d and 0.7 for a metal's p."}, "notes": ["Our DFT code projects the states on free atoms' orbitals, made orthogonal by Löwdin's method, and our own script averages over energy, so counts and shares are approximate.", "A shell's centre is the mean energy of the middle 80% of its filled states, over all its element's atoms, and its marks are the means around their 10% and 90% points. Its count includes its share of the bonds, so a formally empty shell has one too.", "Energies are from the valence-band top, and states are counted down to −12 eV, or −17 for Cs 5p and Se 4p. A shell may have gaps between its marks, so its centre is a mean and needn't be a level. Weight in a distant band can pull a mark far out, and the centre too.", "The shares of the highest filled and the lowest empty state are means over any states that are degenerate with them. Those within 0.3 eV can differ, since a flatter band nearby can outweigh that state.", "The rest of the states lies in shells that aren't named, such as most elements' outer s, or in no orbital, as between the atoms. Most metals' empty p shells aren't projected on, so their neighbours' counts and shares take in part of that weight.", "The empty d shell of Cs isn't projected on, so the other atoms' shares take in part of that weight.", "These states are calculated without spin–orbit coupling, which would split Cs 5p and Se 4p.", "The remaining notes are on the crystal's structure and ground state.", "The gap in r²SCAN+rVV10 is typically 20 to 30% too narrow, by our tests."], "values": {"filled_shells": {"Cs 5p": {"electrons_per_atom": 6.0, "centre_eV": -8.2, "lower_mark_eV": -8.3, "upper_mark_eV": -8.0}, "Pd 4d": {"electrons_per_atom": 9.1, "centre_eV": -2.33, "lower_mark_eV": -4.4, "upper_mark_eV": -0.7}, "Se 4p": {"electrons_per_atom": 4.3, "centre_eV": -2.77, "lower_mark_eV": -6.4, "upper_mark_eV": -0.6}}, "shares_within_0.3_eV_of_the_valence_band_top_percent": {"Se 4p": 78, "Pd 4d": 18, "the rest": 3}, "shares_within_0.3_eV_of_the_conduction_band_bottom_percent": {"Se 4p": 78, "Pd 4d": 4, "the rest": 17}, "shares_of_the_highest_filled_state_percent": {"Se 4p": 80, "Pd 4d": 17, "the rest": 2}, "shares_of_the_lowest_empty_state_percent": {"Se 4p": 76, "Pd 4d": 7, "the rest": 17}}, "structure": {"origin_choice": 2, "cell": {"a": 15.015, "c": 12.819}, "sites": [["Cs", "16f", 0.1164, 0.3664, 0.125], ["Pd", "8a", 0, 0.25, 0.375], ["Se", "32g", 0.0295, 0.0902, 0.8856], ["Se", "32g", 0.0953, 0.0031, 0.343]], "relaxed_in": "r²SCAN+rVV10", "starting_structure": "a calculated one from the Materials Project"}, "ground_state": {"method": "r²SCAN+rVV10", "program": "our DFT code", "energy_above_hull_meV_per_atom": 0, "magnetic_order": "none"}, "notes_on_the_results": {"notes": ["The highest energy at which Cs 5p holds most of the states is −8.04 eV, and the next band begins 2.50 eV above that."]}, "run_times": {"this_property": ["Our DFT code, r²SCAN+rVV10 single point with density of states (44 atoms, 3×3×3 k-mesh, 6×6×6 k-mesh for the density of states): 2.7 min on 16 vCPUs (AMD EPYC)."]}}